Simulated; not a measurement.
{"material": "amorphous Bi₃₅Al₁₉Te₄₆ oxide", "nominal_atomic_percent": {"Al": 6.96, "Bi": 12.82, "O": 63.37, "Te": 16.85}, "how_its_cells_were_made": "The learned potential PET-MAD-S 1.6 cooled 6 melts of about 101 atoms (starting temperature 3200 to 3900 K) at 71 to 85 K/ps, with its pressure corrected to DFT's, to 45% of their starting temperature, and then to 300 K in a few ps. VASP, in r²SCAN+rVV10 without spin, then relaxed each glass's atoms and volume at 0 K. Springs kept the hot anions from pairing. So fast a quench leaves more disorder than a real glass has, and the composition may really crystallise or unmix.", "cell": "Number 3 of 6. One cell's values scatter about the glass's.", "atoms_in_the_cell": {"Al": 7, "Bi": 13, "O": 64, "Te": 17}, "structure": {"method": "A learned potential's quench, last relaxed in r²SCAN+rVV10 by our DFT code.", "cubic_cell_side_angstrom": 11.59, "positions_angstrom": {"Al": [[8.83, 1.86, 11.04], [7.96, 10.77, 9.51], [6.3, 8.62, 4.73], [5.56, 11.45, 4.01], [4.9, 4.38, 5.67], [11.43, 3.26, 11.16], [9.16, 4.13, 8.96]], "Bi": [[10.85, 3.01, 6.33], [8.53, 10.57, 5.87], [7.57, 9.76, 1.44], [6.98, 3.36, 3.25], [8.49, 8.01, 8.45], [4.6, 6.99, 7.58], [1.32, 6.13, 0.89], [5.51, 1.02, 1.16], [10.98, 8.59, 11.01], [7.89, 5.83, 5.76], [5.02, 8.92, 10.55], [11.45, 0.21, 9.12], [3.29, 9.23, 2.89]], "O": [[5.91, 8.26, 0.9], [8.35, 0.84, 9.66], [4.09, 0.17, 11.01], [5.1, 9.02, 6.15], [0.95, 1.83, 10.88], [0.62, 1.54, 7.74], [6.82, 5.6, 3.96], [0.61, 1.38, 2.11], [6.87, 10.29, 4.43], [6.22, 1.33, 3.31], [10.39, 4.95, 8.03], [11.36, 10.31, 5.49], [6.7, 10.22, 10.7], [3.51, 5.36, 11.5], [1.32, 10.89, 10.39], [7.45, 7.88, 5.83], [8.29, 3.37, 7.63], [9.01, 8.38, 0.66], [1.21, 3.85, 6.32], [3.9, 10.64, 4.38], [1.3, 10.39, 3.14], [6.61, 3.39, 5.58], [7.34, 8.04, 3.07], [5.94, 5.57, 6.74], [2.26, 8.13, 4.57], [7.68, 10.25, 7.8], [7.47, 2.97, 11.4], [5.35, 0.26, 5.94], [11.55, 1.71, 4.69], [7.93, 5.12, 9.74], [4.79, 3.76, 3.94], [4.79, 10.36, 8.58], [9.23, 9.55, 9.71], [0.53, 4.14, 0.97], [0.69, 4.5, 9.99], [8.57, 0.47, 0.78], [3.36, 5.53, 8.73], [2.14, 3.23, 3.68], [2.53, 1.4, 5.88], [0.46, 9.87, 8.2], [9.98, 10.3, 2.8], [4.99, 7.97, 3.69], [10.16, 4.4, 4.74], [10.19, 2.3, 0.65], [0.45, 8.46, 1.57], [5.93, 7.55, 9.24], [10.59, 6.45, 0.35], [11.13, 11.33, 0.59], [5.19, 10.81, 2.27], [3.67, 1.75, 1.99], [3.74, 5.8, 5.55], [0.2, 5.83, 3.02], [2.93, 6.03, 2.93], [3.25, 0.89, 8.37], [9.46, 4.68, 2.11], [4.2, 3.24, 6.78], [9.96, 3.03, 10.04], [5.3, 3.73, 9.88], [9.88, 8.51, 6.82], [1.1, 7.1, 10.34], [8.23, 1.17, 6.01], [10.38, 7.17, 9.33], [7.67, 6.13, 1.21], [5.59, 3.58, 1.55]], "Te": [[6.65, 4.6, 11.03], [0.32, 6.02, 8.87], [2.14, 6.21, 4.6], [10.17, 0.82, 1.93], [11.04, 4.09, 2.99], [3.66, 3.66, 2.36], [4.03, 10.58, 6.39], [6.03, 6.84, 2.33], [1.68, 1.36, 4.05], [9.4, 6.71, 1.8], [11.45, 9.19, 3.25], [6.99, 2.17, 7.0], [2.41, 2.66, 7.34], [1.42, 0.35, 0.43], [3.37, 4.22, 10.05], [4.79, 0.54, 9.32], [0.13, 8.92, 6.65]]}}, "density": {"method": "The volume that VASP's r²SCAN+rVV10 gave after the learned potential's quench.", "known_error": "It was 4% from the measured density (root mean square) in 45 oxide glasses and dense films.", "g_per_cm3": 6.51}, "thermal_conductivity": {"method": "Calculated by the harmonic theory of Allen and Feldman, in r²SCAN+rVV10 without spin, by our plane-wave PAW DFT code. That relaxed the cell's atoms again at its volume, to 0.003 eV/Å, and found its force constants by perturbation theory, at 500 eV and Γ. They were interpolated to 4×4×4 wavevectors, with the long-ranged forces of the Born charges. A mode's diffusivity sums its couplings to the others by the heat flux, and we gave that sum's delta function a Gaussian's standard deviation of 0.95 meV, which is four spacings of the lower half of the modes. The modes have Bose–Einstein statistics, and the structure is frozen at every temperature. Anharmonicity, the long free paths of sound waves, any electrons' heat and a film's interfaces are left out.", "known_error": "It usually reads low, and it failed its check on films. For about 55 bulk oxide glasses at room temperature, it gave a median 0.8 of the measured value, and 0.65 to 1.1 for eight in ten. About a quarter of those were measured as diffusivities, which we multiplied by our own heat capacities. For 19 oxide and nitride films the median was 0.8 too, but that range was 0.5 to 1.6, and it predicted the changes between one laboratory's films no better than assuming none. In–Zn and In–Ga–Zn oxides read 0.45 to 0.75, and no oxide of Hf or Zr could be checked. Other temperatures are nearly unchecked, and the cold values can be much lower still, as Si₃N₄'s was at 100 K.", "at_300_k_w_per_m_k": 0.5, "along_x_y_and_z_at_300_k_w_per_m_k": [0.429, 0.516, 0.554], "by_temperature_w_per_m_k": {"100 K": 0.271, "150 K": 0.357, "200 K": 0.421, "250 K": 0.467, "300 K": 0.5, "400 K": 0.541, "500 K": 0.565, "600 K": 0.578}}, "dielectric_response": {"method": "Perturbation theory in r²SCAN+rVV10 by our DFT code, on a shifted 2×2×2 mesh, with the ions' part from the harmonic modes at Γ. One soft mode can dominate that part in a cell.", "known_error": "These weren't themselves checked against measurements. In 356 oxide cells both constants were a median 2% above those of a method in VASP, whose static constant erred by about 25% against measured oxides. That one was 1.6 to 1.8 times too high for five of nine films with much La or Zr, and only 0.4 to 0.6 of the four highest measured constants, those of Nb₂O₅, SrTa₂O₆, LaLuO₃ and a bismuth borate.", "electronic_dielectric_constant": 4.61, "static_dielectric_constant": 22.3, "mean_born_charges_e": {"Al": 3.03, "Bi": 4.16, "O": -2.27, "Te": 4.1}}, "run_times": ["r²SCAN+rVV10 relaxation, perturbation theory with a field and Allen–Feldman sums in our DFT code (101 atoms): 861 s on 16 vCPUs (AMD EPYC)."]}